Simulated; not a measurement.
{"formula": "SrIr2SiAs", "space_group": "I4mm", "property": "electric field gradients and quadrupole couplings", "method": {"name": "r²SCAN", "program": "dft", "known_error": "These runs use's own PAW data, which differ from the ground state's."}, "notes": ["The gradients are for atoms at rest. Vzz is the tensor's principal value of largest size. A coupling is the size of eQVzz/h, for the isotope's tabulated quadrupole moment Q (Stone, IAEA, INDC(NDS)-0833, 2021).", "Spin–orbit coupling is left out, which can move the gradients at and beside Ir. In our tests it moved some heavy elements' by next to nothing, and Bi's in Bi₂Se₃ by over half."], "caution": "Some of these results are doubtful; see the notes after them.", "structure": {"cell": {"a": 4.126, "c": 10.864}, "sites": [["Sr", "2a", 0, 0, 0], ["Ir", "4b", 0, 0.5, 0.2461], ["Si", "2a", 0, 0, 0.6388], ["As", "2a", 0, 0, 0.3761]], "relaxed_in": "r²SCAN", "starting_structure": "a calculated one from the Open Quantum Materials Database"}, "values": {"sites": {"Sr": {"Vzz_1e21_V_per_m2": -3.27, "asymmetry": 0.0, "isotope": "87Sr", "quadrupole_coupling_size_MHz": 24.1, "highest_NQR_line_MHz": 4.02}, "Ir": {"Vzz_1e21_V_per_m2": 5.92, "asymmetry": 0.17, "Vzz_axis": "at right angles to c", "isotope": "191Ir", "quadrupole_coupling_size_MHz": 117, "highest_NQR_line_MHz": 58.7}, "Si": {"Vzz_1e21_V_per_m2": 3.93, "asymmetry": 0.0}, "As": {"Vzz_1e21_V_per_m2": 3.42, "asymmetry": 0.0, "isotope": "75As", "quadrupole_coupling_size_MHz": 25.7, "highest_NQR_line_MHz": 12.9}}}, "ground_state": {"method": "r²SCAN", "program": "dft", "energy_above_hull_meV_per_atom": 53, "magnetic_order": "none"}, "notes_on_the_results": {"notes": ["By Löwdin's projections in the DFT code, Ir's d orbitals hold 8.10 electrons, and dxy + dx²−y² − (dxz + dyz)/2 − dz² is +0.12, with z along the axis of Vzz. These counts move charge from anions to cations, so they compare only between sites with like neighbours, and to about 0.03 electron. A positive imbalance makes Vzz more positive, but uneven p orbitals, which aren't counted, often outweigh it.", "The gradient at Ir is less sure than the known error says.", "At Sr, Si and As, a coarser mesh of k-points may change the gradient by up to a quarter, or by 0.04 × 10²¹ V/m² where it is small."]}, "run_times": {"this_property": ["r²SCAN single point with electric field gradients (5 atoms, 4,608 k-points): 44 s on 4 vCPUs (Intel Xeon).", "r²SCAN single point with electric field gradients on a coarser k-mesh as a check (5 atoms, 2,048 k-points): 38 s on 4 vCPUs (Intel Xeon).", "r²SCAN single point (5 atoms, 972 k-points): 10 s on 4 vCPUs (AMD EPYC).", "Together these used 6.1 vCPU-minutes."]}}